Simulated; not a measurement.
{"formula": "Rb3Sb", "space_group": "P6_3/mmc", "property": "point defect", "of": {"defect": "O on Sb's site"}, "method": {"name": "HSE06 supercell at one k-point, with the atoms held where r²SCAN+rVV10 left them after a search in PBEsol, and corrected for its size", "program": "VASP 6.6.1, with our DFT code for the band gap and the permittivities, and pydefect 0.10.1 for the correction"}, "notes": ["Charges from +1 to −1 were calculated, in a supercell of 48 atoms whose images lie 10.9 Å apart. There, at one mean-value k-point, away from Γ, VASP relaxed twelve defect structures with PBEsol, and then, with r²SCAN+rVV10, the best at each charge that the defect held. A relaxation stops, often at its first step in the second functional, once it is predicted to gain under 4 meV more in the first or 8 meV in the second, and that gain is counted. One that runs out of steps may have up to 50 meV left. The size correction (after Kumagai and Oba) uses a static permittivity of 9.8 to 15.9 by axis.", "Only the nearest neighbours are listed, so longer bonds may be left out.", "A shallow level's depth isn't the hybrid's own, since the model takes its mass and permittivity from the study in r²SCAN."], "caution": "Some of these results are doubtful; see the notes after them.", "values": {"host_band_gap_eV": 0.65, "stable_charges": [1, 0], "transition_levels": [{"charges": "+1/0", "above_valence_band_eV": 0.63, "below_conduction_band_eV": 0.02, "kind": "shallow donor"}]}, "structure": {"cell": {"a": 6.306, "c": 11.124}, "sites": [["Rb", "2b", 0, 0, 0.25], ["Rb", "4f", "1/3", "2/3", 0.5837], ["Sb", "2c", "1/3", "2/3", 0.25]], "relaxed_in": "r²SCAN+rVV10", "starting_structure": "a calculated one from the Materials Project"}, "ground_state": {"method": "r²SCAN+rVV10", "program": "our DFT code", "energy_above_hull_meV_per_atom": 0, "magnetic_order": "none"}, "notes_on_the_results": {"notes": ["VASP then ran HSE06 on three of the defect's structures and on the perfect cell, with the atoms held. Those are the states that were stable in r²SCAN or might become so, and the hybrid hasn't tested any other charge. The valence-band top is the perfect cell's highest level, moved by r²SCAN's step from its k-point to the true top, and the gap of 0.6 eV is HSE06's by our DFT code. These values leave out spin–orbit coupling, which narrows the ground state's gap by 0.03 eV.", "As the Fermi level rises through the gap, the defect's charge goes from +1 to 0. (+1/0) is shallow: no deeper state of its electron was found, and a hydrogen-like model with a calculated band mass of 0.17 free-electron masses binds it by roughly 0.017 eV. No negative state was found to be stable in the gap (though the crossing (+1/−1) lies only 0.16 eV inside the conduction band).", "Counting from the valence-band top, the study from r²SCAN+rVV10's energies, in the same gap, has (+1/0) shallow, about 0.017 eV from the conduction-band bottom by a hydrogen-like model.", "At a charge of +1, it has 5 Rb at 2.71 to 3.05 Å, where Sb had 11 Rb at 3.64 to 4.08 Å (of which 6 Rb are now 4.78 to 4.83 Å away), and 9 Rb atoms have moved 0.8 to 0.9 Å off their sites.", "Another form of this crystal is 3 meV per atom lower, so this one may be unstable to a distortion that this supercell can't hold.", "The remaining notes are on the crystal's structure and ground state.", "In r²SCAN+rVV10, a gap as narrow as this crystal's is often half the real one, or less."], "on_the_method": {"known_error": "Twenty donors' levels were 0.13 eV from measured ones on average, but the eight deeper than 0.1 eV were 0.3 off and the worst 1.2."}}, "run_times": {"this_property": ["Our DFT code, r²SCAN single point, 2 runs (8 atoms): 7 s (32 k-points) and 16 s (144 k-points) on 4 vCPUs (AMD EPYC).", "Our DFT code, r²SCAN single point with band energies, 2 runs (8 atoms, 75 k-points): 15 s (bands at 39 k-points) and 23 s (bands at 56 k-points) on 4 vCPUs (AMD EPYC).", "Our DFT code, HSE06 single point with band energies (8 atoms, 75 k-points, bands at 3 k-points): 1.8 min on 16 vCPUs (AMD EPYC).", "Our DFT code, r²SCAN single point with band energies (8 atoms, 75 k-points, bands at 4 k-points): 8 s on 4 vCPUs (AMD EPYC).", "Our DFT code, r²SCAN DFPT Γ-point phonons, permittivity and Born charges with their ground state (8 atoms, 144 k-points, further k-points of its own for the field's response): 70 s on 16 vCPUs (AMD EPYC).", "Our DFT code, r²SCAN DFPT Γ-point phonons with their ground state (8 atoms, 600 k-points): 84 s on 16 vCPUs (AMD EPYC).", "pydefect, finite-size charge corrections, 13 runs: 2 to 3 s each on 4 vCPUs, summing to 28 s.", "Its runs, timed or not, include those on the perfect crystal, and the semilocal search for the defect's structures."]}}